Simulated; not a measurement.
{"formula": "SrCo3P2", "space_group": "C2/m", "property": "relaxed structure and formation energy", "method": {"name": "r²SCAN", "program": "dft", "known_error": "On magnetic metals in our tests, it missed measured formation enthalpies by 0.08 eV per atom and volumes by 2% on average. Its competing phases and elements may have used any of our builds. Put on one zero, their energies agreed within 0.13 meV per atom in nine of ten, but about one magnetic run in fifty ended in another state."}, "notes": ["A learned potential took the relaxation's first steps, and DFT finished it. No distortion of lower symmetry was looked for, except any that an order of spins or orbitals brings, so the crystal may be unstable against one.", "The hull is built from a list of measured and predicted phases of these elements, in the same method. Most of those were relaxed by a learned potential and then loosely by DFT, which in a few left the potential's cell as it was.", "In our tests the cohesive energies of 22 transition metals missed by 0.4 eV per atom on average, and a compound carries its elements' errors in proportion.", "The states at the Fermi level are averaged over about 0.1 eV.", "A label such as Co1 counts that element's sites, in the structure's order.", "Our list of phases has no other structure of this formula, so none was compared.", "r²SCAN puts the magnetic metals Cr, Fe and Co too low in energy beside many of their compounds, so one that has been made can seem unstable, most of all where that element is among its competing phases. In our tests, the formation energies of CoSb, Co₂P, Zr₂Co, HfCo₂, FeGe, FeSi and Cr₃Si lay about 0.1 to 0.2 eV per atom above measured ones, but those of Pt's alloys with Cr or Fe (CrPt₃, FePt, FePt₃ and Fe₃Pt) lay about as far below.", "r²SCAN can give a metal moments that are too large, or that the real one lacks, and can choose the wrong order."], "values": {"formation_energy_eV_per_atom": -0.605, "energy_above_hull_meV_per_atom": 100, "cohesive_energy_eV_per_atom": 4.4, "band_gap_eV": 0.0, "states_at_fermi_level_per_eV_per_atom": 0.36, "unenhanced_sommerfeld_coefficient_mJ_per_K2_per_mol_of_atoms": 0.84, "density_g_per_cm3": 6.02, "volume_Å3_per_atom": 15.01, "magnetic_order": "ferromagnetic", "kind_of_order_is_decided_in_this_method": true, "net_moment_μB_per_formula_unit": 2.39, "dimensions_of_bonding": 3, "is_polar": false, "nearest_neighbours_Å": {"Co–P": 2.17, "Sr–P": 3.12}, "neighbours": {"Sr": "7 P (4 at 3.12, 2 at 3.13 and 1 at 3.30 Å) and 7 Co at 3.23 to 3.46 Å", "Co1": "3 P (2 at 2.17 and 1 at 2.18 Å) and 7 Co at 2.42 to 2.68 Å", "Co2": "4 P (2 at 2.21 and 2 at 2.37 Å) and 5 Co (1 at 2.40, 2 at 2.54 and 2 at 2.68 Å) [CoP₄ tetrahedron, angles 102 to 122°]", "Co3": "3 P (1 at 2.20 and 2 at 2.36 Å) and 6 Co at 2.40 to 2.59 Å [1 more P at 2.81 Å]", "P1": "6 Co at 2.18 to 2.37 Å and 3 Sr (2 at 3.12 and 1 at 3.30 Å)", "P2": "4 Co (2 at 2.17, 1 at 2.20 and 1 at 2.21 Å) and 4 Sr (2 at 3.12 and 2 at 3.13 Å)"}, "shortest_distances_of_other_pairs_Å": {"Sr–Sr": 3.73}, "lowest_mixture_of_other_formulas": [{"formula": "SrCo2P2", "space_group": "I4/mmm", "share_of_atoms": 0.833, "formation_energy_eV_per_atom": -0.845, "structure_is_from": "the Materials Project"}, {"formula": "Co", "share_of_atoms": 0.167}], "energy_above_that_mixture_meV_per_atom": 100}, "structure": {"cell": {"a": 14.474, "b": 3.725, "c": 7.308, "beta": 113.93}, "sites": [["Sr", "4i", 0.1459, 0, 0.0585], ["Co", "4i", 0.043, 0, 0.3886], ["Co", "4i", 0.3151, 0, 0.5552], ["Co", "4i", 0.4129, 0, 0.3569], ["P", "4i", 0.1875, 0, 0.647], ["P", "4i", 0.474, 0, 0.7738]], "relaxed_in": "r²SCAN", "before_relaxation": {"source": "a calculated one from the Alexandria database", "space_group": "C2/m", "cell": {"a": 14.32, "b": 3.718, "c": 7.495, "beta": 114.2}, "sites": [["Sr", "4i", 0.1451, 0, 0.061], ["Co", "4i", 0.0438, 0, 0.3857], ["Co", "4i", 0.3154, 0, 0.56], ["Co", "4i", 0.4065, 0, 0.3457], ["P", "4i", 0.1852, 0, 0.6489], ["P", "4i", 0.4776, 0, 0.7724]]}}, "notes_on_the_results": {"notes": ["Through its 7 P, Sr shares faces with 3 Sr, edges with 4 Sr and 8 Co, and corners with 18 Co. Through its 3 P, Co1 shares edges with 2 Sr and 2 Co, and corners with 7 Sr and 7 Co (Co–P–Co 68 to 118°). Through its 4 P, Co2 shares edges with 3 Sr and 5 Co, and corners with 7 Sr and 8 Co (Co–P–Co 104 to 140°). Through its 3 P, Co3 shares edges with 3 Sr and 1 Co, and corners with 4 Sr and 11 Co (Co–P–Co 68 to 140°).", "The formation energy is relative to fcc Sr (ferromagnetic in r²SCAN, unlike the real metal; the moments lower that metal by about 8 meV per Sr atom), ferromagnetic fcc Co (lower in r²SCAN than its usual form) and black P (measured enthalpies usually start from red P or else from white P, which lies higher)."]}, "run_times": {"relaxation_and_ground_state": ["The learned potential PET-OMat, first guess at the structure, which DFT may not use (12 atoms): 8 s on 4 vCPUs (Intel Xeon).", "r²SCAN single point, 2 runs (12 atoms): 20 s (60 k-points, spin-polarised) and 24 s (200 k-points, light settings) on 4 vCPUs (Intel Xeon).", "r²SCAN single point, 40 runs (spin-polarised): from 6 s (12 atoms, 200 k-points, light settings) to 2.9 min (24 atoms, 320 k-points) on 16 vCPUs, summing to 26 min.", "r²SCAN relaxation, 4 runs: from 10 s (12 atoms, 200 k-points, 7 steps) to 1.8 min (24 atoms, 320 k-points, spin-polarised, 5 steps) on 16 vCPUs, summing to 3.8 min.", "r²SCAN single point (12 atoms, 200 k-points, spin-polarised, light settings): 4.1 min on 16 vCPUs (Intel Xeon).", "r²SCAN relaxation, with its SCF unconverged (24 atoms, 120 k-points, spin-polarised): 4.2 min on 16 vCPUs (Intel Xeon).", "r²SCAN relaxation (24 atoms, 120 k-points, spin-polarised, 3 steps): 15 min on 32 vCPUs (Intel Xeon).", "r²SCAN single point with band energies (12 atoms, 640 k-points, bands at 386 k-points, spin-polarised): 64 s on 16 vCPUs (Intel Xeon).", "Together these used 19 vCPU-hours."]}}